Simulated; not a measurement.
{"series": "Interstitials at the perfect 60° dislocation (Ga core) in GaAs", "what_changes": "the defect", "about": "These values are gathered from the members' own records, and the series may have further members that aren't given here. A pair of members is compared in the methods that have both. The methods disagree on it if two put it in opposite orders, each by more than any stated margin, and it's otherwise too close to tell if one is within that margin. Signs are counted likewise. A percentage is null where the mean size is within the margin. Agreement between methods doesn't show that they're right.", "quantities": [{"quantity": "the binding energy at the best place found, with the Fermi level at mid-gap unless a note says otherwise, in eV (positive for attraction)", "methods_and_checks": ["Plane-wave PAW DFT, on periodic arrays of dislocations 1 to 4 nm apart. r²SCAN relaxed the structures, and the other methods are single points. This kind of calculation missed its small check against measurements. In Si, r²SCAN binds neutral O 44% and neutral B 90% more strongly than measured, and neutral Au 53% more weakly, though measurements average over sites. A weaker check of sites, mostly against images of nitride alloys, passed with 9 of 10: in eight cases in GaN, AlN and diamond (four from one experiment) r²SCAN puts the solute on the observed side of the core, as its size alone would, and in GaN it picks the dislocation that gathers more Al, but not the one that gathers more Mg. Binding energies in other hosts, and the charge levels, are unchecked."], "members": [{"member": "H", "note": "Its charge is −1 at the core and +1 in the perfect crystal. Its record lists doubts.", "r²SCAN": 1.29, "HSE06": 1.2, "dielectric-dependent r²SCAN hybrid": 1.31}, {"member": "Li", "note": "Its charge is +1 at the core and +1 in the perfect crystal. Its record lists doubts.", "r²SCAN": 0.05, "HSE06": 0.03, "dielectric-dependent r²SCAN hybrid": 0.05}, {"member": "Be", "note": "Its charge is 0 at the core and +2 in the perfect crystal.", "r²SCAN": 1.36, "HSE06": 1.27, "dielectric-dependent r²SCAN hybrid": 1.36}, {"member": "O", "r²SCAN": 2.3, "HSE06": 2.27, "dielectric-dependent r²SCAN hybrid": 2.34}, {"member": "F", "note": "Its charge is −1 at the core and −1 in the perfect crystal. Its record lists doubts.", "r²SCAN": 1.39, "HSE06": 1.4, "dielectric-dependent r²SCAN hybrid": 1.42}, {"member": "Ni", "r²SCAN": 0.85, "HSE06": 0.77, "dielectric-dependent r²SCAN hybrid": 0.78}, {"member": "Cu", "note": "Its charge is −1 at the core and +1 in the perfect crystal. Its record lists doubts.", "r²SCAN": 0.6, "HSE06": 0.4, "dielectric-dependent r²SCAN hybrid": 0.53}, {"member": "Zn", "note": "Its charge is 0 at the core and +2 in the perfect crystal. Its record lists doubts.", "r²SCAN": 1.44, "HSE06": 1.31, "dielectric-dependent r²SCAN hybrid": 1.39}], "agreement": {"margin": 0.03, "all methods": {"on_each_member's_sign": {"agree": 7, "disagree": 0, "too_close_to_tell": 1}, "on_each_pair's_order": {"agree": 25, "disagree": 1, "too_close_to_tell": 2}}, "HSE06 against r²SCAN": {"on_each_member's_sign": {"agree": 7, "disagree": 0, "too_close_to_tell": 1}, "on_each_pair's_order": {"agree": 26, "disagree": 1, "too_close_to_tell": 1}, "mean_difference": -0.0787, "mean_absolute_difference_as_percent_of_the_mean_size": 7.0, "mean_absolute_difference_in_changes_between_members_as_percent_of_their_mean_size": 10.2}, "dielectric-dependent r²SCAN hybrid against r²SCAN": {"on_each_member's_sign": {"agree": 8, "disagree": 0}, "on_each_pair's_order": {"agree": 25, "disagree": 0, "too_close_to_tell": 3}, "mean_difference": -0.0125, "mean_absolute_difference_as_percent_of_the_mean_size": 3.0, "mean_absolute_difference_in_changes_between_members_as_percent_of_their_mean_size": 6.8}}}]}